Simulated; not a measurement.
{"formula": "C4H6N6O", "space_group": "Cc", "property": "relaxed structure and formation energy", "method": {"name": "r²SCAN+rVV10", "program": "dft", "known_error": "On molecular and organic crystals with hydrogen in our tests, none with a Hubbard U, it put 14 formation energies 0.1 eV per atom below their measured enthalpies, and made volumes 5% too small, on average. Its competing phases and elements may have used any of our builds. Put on one zero, their energies agreed within 0.13 meV per atom in nine of ten, but about one magnetic run in fifty ended in another state."}, "notes": ["The hull is built from a list of measured and predicted phases of these elements, in the same method. Most of those were relaxed by a learned potential and then loosely by DFT, which in a few left the potential's cell as it was.", "The formation energy leaves out zero-point energy, which matters with so much hydrogen, and in our tests those of compounds rich in N–H bonds lay 0.06 to 0.19 eV per atom below their measured enthalpies.", "The cohesive energy is relative to free atoms, and not to free molecules.", "An organic compound can lie far above the hull and still keep, since its bonds change only over high barriers.", "The groups are judged by their atoms' distances, and leave out bonds to metals.", "A label such as C1 counts that element's sites, in the structure's order.", "The formation energy is relative to graphite, H₂ molecules, O₂ molecules and N₂ molecules.", "Our list of phases has no other structure of this formula, so none was compared.", "In a crystal of molecules, the gap in r²SCAN+rVV10 was typically 35 to 45% narrower than by G₀W₀ in our tests."], "caution": "Some of these results are doubtful; see the notes after them.", "values": {"formation_energy_eV_per_atom": -0.128, "energy_above_hull_meV_per_atom": 215, "cohesive_energy_eV_per_atom": 4.63, "band_gap_eV": 4.41, "gap_is_direct": true, "least_direct_gap_eV": 4.41, "density_g_per_cm3": 1.66, "volume_Å3_per_atom": 9.08, "magnetic_order": "none", "covalent_groups_of_non_metals_per_formula_unit": {"C4H4N6": 1, "H2O": 1}, "dimensions_of_bonding": 0, "is_polar": true, "nearest_neighbours_Å": {"H–O": 0.98, "H–N": 1.05, "C–H": 1.08, "C–N": 1.31}, "neighbours": {"C1, C2 and C3": "1 H at 1.08 Å and 2 N at 1.31 to 1.36 Å (N–C–N 110°)", "C4": "3 N (1 at 1.32, 1 at 1.35 and 1 at 1.40 Å)", "H1, H3 and H6": "1 C at 1.08 Å", "H2": "1 N at 1.05 Å, facing 1 O at 1.68 Å (N–H···O 177°)", "H4 and H5": "1 O at 0.98 Å, facing 1 N at 1.89 Å (O–H···N 170 to 171°)", "O": "2 H at 0.98 Å (108° apart)", "N1, N3 and N4": "1 C at 1.31 to 1.32 Å and 1 N at 1.35 to 1.38 Å (C–N–N 102 to 108°)", "N2": "2 C at 1.33 and 1.35 Å (102° apart)", "N5": "3 C (2 at 1.36 and 1 at 1.40 Å)", "N6": "1 H at 1.05 Å, 1 C at 1.33 Å and 1 N at 1.35 Å (C–N–N 110°)"}, "lowest_mixture_of_other_formulas": [{"formula": "C3H6N6", "space_group": "P2_1/c", "share_of_atoms": 0.441, "formation_energy_eV_per_atom": -0.23}, {"formula": "NH4CH2O2N", "space_group": "Ibam", "share_of_atoms": 0.324, "formation_energy_eV_per_atom": -0.731, "structure_is_from": "the Materials Project"}, {"formula": "N2", "space_group": "P4_2/mnm", "share_of_atoms": 0.118, "formation_energy_eV_per_atom": -0.047, "structure_is_from": "the Materials Project"}, {"formula": "C", "share_of_atoms": 0.118}], "energy_above_that_mixture_meV_per_atom": 215}, "measured": ["Measured at 298 K: a = 3.872 Å, b = 15.802 Å, c = 10.887 Å and β = 91.78° (Jia et al., Acta Crystallographica E, 2007; COD 2213466). The relaxed volume is 7.2% smaller. In the measured cell, the relaxed fractional coordinates put every atom but H within 0.10 Å of its measured place, and every H within 0.25 Å. A measured place of H is often rough, above all where it was found with X-rays, which hardly see H and put it too near the atom that it is bonded to.", "Measured: volume 9.79 Å³/atom (296 K, diffraction)."], "structure": {"cell": {"a": 3.589, "b": 15.996, "c": 10.766, "beta": 92.34}, "sites": [["C", "4a", 0, 0.1081, 0], ["C", "4a", 0.0219, 0.1579, 0.3405], ["C", "4a", 0.0514, 0.1622, 0.5422], ["C", "4a", 0.2387, 0.2183, 0.9387], ["H", "4a", 0.0236, 0.184, 0.6365], ["H", "4a", 0.336, 0.4302, 0.3128], ["H", "4a", 0.3938, 0.442, 0.556], ["H", "4a", 0.4498, 0.0339, 0.6422], ["H", "4a", 0.4366, 0.0237, 0.2622], ["H", "4a", 0.4693, 0.3243, 0.7447], ["O", "4a", 0.1027, 0.4916, 0.2098], ["N", "4a", 0.1213, 0.1823, 0.8341], ["N", "4a", 0.172, 0.1765, 0.0439], ["N", "4a", 0.1977, 0.0908, 0.3799], ["N", "4a", 0.2164, 0.0936, 0.5084], ["N", "4a", 0.4238, 0.295, 0.9397], ["N", "4a", 0.4698, 0.3893, 0.3761]], "relaxed_in": "r²SCAN+rVV10", "before_relaxation": {"source": "a measured one from the Crystallography Open Database", "space_group": "Cc", "cell": {"a": 3.872, "b": 15.802, "c": 10.887, "beta": 91.78}, "sites": [["C", "4a", 0, 0.1096, 0], ["C", "4a", 0.045, 0.1614, 0.344], ["C", "4a", 0.0684, 0.1659, 0.5414], ["C", "4a", 0.2477, 0.2167, 0.9396], ["H", "4a", 0.0394, 0.1829, 0.6223], ["H", "4a", 0.3657, 0.4237, 0.3271], ["H", "4a", 0.4096, 0.4331, 0.5482], ["H", "4a", 0.4687, 0.035, 0.6661], ["H", "4a", 0.4917, 0.0245, 0.2531], ["H", "4a", 0.496, 0.3255, 0.762], ["O", "4a", 0.1076, 0.4897, 0.2131], ["N", "4a", 0.1288, 0.1835, 0.8366], ["N", "4a", 0.1775, 0.1754, 0.0436], ["N", "4a", 0.2221, 0.0962, 0.3814], ["N", "4a", 0.2356, 0.0991, 0.5092], ["N", "4a", 0.4406, 0.292, 0.941], ["N", "4a", 0.4687, 0.3872, 0.3788]]}}, "notes_on_the_results": {"notes": ["DFT reaches this structure both by itself and after a learned potential has taken the relaxation's first steps. No distortion of lower symmetry was looked for, except any that an order of spins or orbitals brings, so the crystal may be unstable against one.", "Its volume ends 7% smaller and its cell's a ends 7% shorter than in the measured structure from which it began. The calculation leaves out thermal and zero-point expansion.", "The strongest bonds, judged by their lengths, form separate C₄H₄N₆ and H₂O groups, and the shortest contact between those is H–O at 1.68 Å. Between atoms other than H it is O–N at 2.73 Å.", "The relaxed crystal is itself among the listed phases, and the Materials Project or the COD lists a sample in its space group.", "No moments survive from a start with parallel spins.", "The band gap is direct, at the zone-boundary point k = (0.5, 0.5, −0.5). Here k is in the reciprocal axes of the conventional cell."]}, "run_times": {"relaxation_and_ground_state": ["The learned potential PET-MAD, first guess at the structure, which DFT may not use (34 atoms): 24 s on 4 vCPUs (AMD EPYC).", "r²SCAN+rVV10 single point, 2 runs (34 atoms, 45 k-points, spin-polarised): 16 to 23 s each on 16 vCPUs (Intel Xeon).", "r²SCAN+rVV10 relaxation, 5 runs (34 atoms): from 9 s (45 k-points, 2 steps) to 52 s (45 k-points, 15 steps) on 16 vCPUs (Intel Xeon), summing to 2.3 min.", "r²SCAN+rVV10 single point with band energies, 3 runs (34 atoms, 45 k-points): from 15 s (bands at 30 k-points) to 25 s (bands at 57 k-points) on 16 vCPUs (Intel Xeon), summing to 61 s.", "Together these used 66 vCPU-minutes."]}}